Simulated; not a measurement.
{"formula": "C3H9N9O2", "space_group": "P2_1", "property": "spin–orbit splittings at the band edges", "method": {"name": "r²SCAN with spin–orbit coupling", "program": "dft", "known_error": "In our tests on 11 semiconductors with no atom heavier than tellurium, r²SCAN's split-off energies were typically 5% under the measured ones (in Carrier and Wei, arXiv:cond-mat/0403409), while its gaps are usually too narrow, and its spin splittings have had only one test against measurement (Sakano et al., arXiv:1205.3005)."}, "notes": ["The bands, and so the gap, were made self-consistent with spin–orbit coupling, with no atom moved.", "Coordinates of k are in the reciprocal axes of the conventional cell.", "The remaining notes are on the crystal's structure and ground state.", "In a crystal of molecules, the gap in r²SCAN+rVV10 was typically 35 to 45% narrower than by G₀W₀ in our tests."], "structure": {"cell": {"a": 3.529, "b": 8.186, "c": 13.68, "beta": 93.52}, "sites": [["C", "2a", 0.0108, 0, 0.3151], ["C", "2a", 0.4025, 0.6605, 0.1181], ["C", "2a", 0.3814, 0.9501, 0.5549], ["H", "2a", 0.1103, 0.4544, 0.08], ["H", "2a", 0.1343, 0.6047, 0.9876], ["H", "2a", 0.1619, 0.9647, 0.6069], ["H", "2a", 0.3918, 0.5, 0.2295], ["H", "2a", 0.3643, 0.3904, 0.864], ["H", "2a", 0.3687, 0.188, 0.7427], ["H", "2a", 0.466, 0.3365, 0.4294], ["H", "2a", 0.4584, 0.8408, 0.0182], ["H", "2a", 0.5694, 0.0555, 0.5581], ["O", "2a", 0.0937, 0.7568, 0.8837], ["O", "2a", 0.1769, 0.3017, 0.2618], ["N", "2a", -0.0017, 0.7083, 0.7971], ["N", "2a", 0.0408, 0.8081, 0.4218], ["N", "2a", 0.0875, 0.3425, 0.6676], ["N", "2a", 0.0941, 0.5594, 0.7762], ["N", "2a", 0.1988, 0.0659, 0.3936], ["N", "2a", 0.2071, 0.9416, 0.4562], ["N", "2a", 0.2292, 0.558, 0.0537], ["N", "2a", 0.4863, 0.6115, 0.209], ["N", "2a", 0.4953, 0.8102, 0.0895]], "relaxed_in": "r²SCAN+rVV10", "starting_structure": "a measured one from the Crystallography Open Database"}, "values": {"r²SCAN_gap_without_the_coupling_eV": 3.53, "r²SCAN_gap_with_the_coupling_eV": 3.53, "valence_top_at": "near k = (0, 0, 0.33)", "conduction_bottom_at": "zone-boundary point k = (0.5, 0, 0)", "valence_spin_splitting_meV": 0, "valence_spin_splitting_coefficient_α_eV_Å": "under 0.05", "conduction_spin_splitting_meV": 0, "conduction_spin_splitting_coefficient_α_eV_Å": "under 0.05"}, "ground_state": {"method": "r²SCAN+rVV10", "program": "dft", "energy_above_hull_meV_per_atom": 296, "magnetic_order": "none"}, "notes_on_the_results": {"notes": ["Without the coupling, neither edge is a threefold level that lies clear of the other bands, so no split-off energy is given.", "Spins at the valence edge: the band's two branches lie within 1 meV of each other. Near the zone-boundary point k = (0, 0, 0.5) they have no splitting that is linear in k, or one with a coefficient under 0.05 eV Å.", "Spins at the conduction edge: the band's two branches lie within 1 meV of each other. Near the zone-boundary point k = (0.5, 0, 0) they have no splitting that is linear in k, or one with a coefficient under 0.05 eV Å."]}, "run_times": {"this_property": ["r²SCAN single point, 2 runs (46 atoms): 8 s (36 k-points) and 19 s (96 k-points) on 16 vCPUs (AMD EPYC).", "r²SCAN single point with band energies, 2 runs (46 atoms, 36 k-points): 15 s (bands at 31 k-points) and 35 s (bands at 80 k-points) on 16 vCPUs (AMD EPYC).", "r²SCAN+SOC single point with band energies (46 atoms, 36 k-points, with a search for the band edges over many further k-points): 90 s on 16 vCPUs (AMD EPYC).", "Together these used 45 vCPU-minutes."]}}